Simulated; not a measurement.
{"formula": "AgTe3", "space_group": "Im-3m", "property": "surface energy and work function", "of": {"face": "(1 0 0)", "termination": "AgTe3, with AgTe3 at 3.04 Å beneath it as cut"}, "method": {"name": "r²SCAN+rVV10 on a slab", "program": "dft", "known_error": "In our r²SCAN tests, work functions were 0.2 eV too low on average and up to 0.7 (37 faces of 16 crystals), and five elements' mean surface energies within 21% of measurement; compounds' are untested."}, "notes": ["The surface stress is rough: in our test on one face of a metal, it went from 0.8 to 1.9 N/m with the mesh and the thickness.", "The cut breaks 5.4 Ag–Te (3.04 Å) and 5.4 Te–Te (3.04 Å) bonds per nm², for the two new faces together.", "The slab is bare and stoichiometric. A learned potential (PET-OMat) chose its cut and starting positions, from which r²SCAN+rVV10 relaxed it. A reconstruction may have been missed, and no other thickness was tried.", "The values leave out spin–orbit coupling.", "The remaining notes are on the crystal's structure and ground state.", "The measured crystal that matches it was made under high pressure, and may be only metastable at normal pressure."], "caution": "Some of these results are doubtful; see the notes after them.", "values": {"surface_energy_J_per_m2": 0.37, "work_function_eV": 4.6, "tensile_surface_stress_averaged_over_directions_N_per_m": 0.1, "outer_atoms_move_out_from_slab_middle_A": {"Te": {"least": -0.03, "greatest": 0.13}, "Ag": -0.21}}, "structure": {"cell": {"a": 6.074}, "sites": [["Ag", "2a", 0, 0, 0], ["Te", "6b", 0, 0.5, 0.5]], "relaxed_in": "r²SCAN+rVV10", "starting_structure": "a measured one from the Crystallography Open Database", "slab": {"atoms": 20, "thickness_A": 15.2, "surface_cell": {"a": 6.07, "b": 6.07, "gamma": 90.0}}}, "ground_state": {"method": "r²SCAN+rVV10", "program": "dft", "energy_above_hull_meV_per_atom": 11, "magnetic_order": "none"}, "notes_on_the_results": {"notes": ["The final run leaves forces of up to 0.25 eV/Å, so the slab isn't fully relaxed.", "The atoms of so soft a crystal can stay where the learned potential left them, with forces under the limit, so the outer atoms' moves are unsure.", "The remaining notes are on the crystal's structure and ground state.", "The crystal's relaxation began in space group R3m with 4 atoms in the primitive cell, and ended within 0.03 Å of the higher symmetry of space group Im-3m."]}, "run_times": {"this_property": ["The learned potential PET-OMat, first guess at the structure, which DFT may not use (4 atoms): 9 s on 4 vCPUs (AMD EPYC).", "The learned potential PET-OMat, screening and relaxations of candidate slabs, 3 runs (at most 112 atoms): from 39 s (1 face) to 1.9 min (9 faces) on 16 vCPUs, summing to 3.3 min.", "r²SCAN+rVV10 relaxation in a fixed cell, 5 runs (cell with vacuum): from 29 s (16 atoms, 49 k-points, 5 steps) to 3.6 min (48 atoms, 20 k-points, 6 steps) on 16 vCPUs (AMD EPYC), summing to 8.6 min.", "r²SCAN+rVV10 single point, 8 runs: from 26 s (4 atoms, 2,079 k-points) to 2.2 min (48 atoms, 42 k-points, cell with vacuum) on 16 vCPUs (AMD EPYC), summing to 8.4 min.", "r²SCAN+rVV10 single point, 2 runs (4 atoms): 54 s (1,782 k-points) and 57 s (1,936 k-points) on 4 vCPUs (AMD EPYC).", "Together these used 5.5 vCPU-hours.", "These runs were for 5 cuts of its faces together."]}}